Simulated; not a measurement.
{"series": "surface segregation, as the crystal changes (dopant: Al; face: (111); cover: H)", "what_changes": "the crystal", "about": "These values are gathered from the members' own records, and the series may have further members that aren't given here. A pair of members is compared in the methods that have both. The methods disagree on it if two put it in opposite orders, each by more than any stated margin, and it's otherwise too close to tell if one is within that margin. Signs are counted likewise. A percentage is null where the mean size is within the margin. Agreement between methods doesn't show that they're right.", "quantities": [{"quantity": "the segregation energy from a deep layer to the lowest site in the outermost layer of the atoms that it replaces, with any cover left in place, in eV", "methods_and_checks": ["Plane-wave PAW DFT on slabs in the DFT code, with no zero-point terms. The structures were relaxed with r²SCAN+rVV10, and any other method is a single point on those. This sort of step missed our check against measurements. Against 6 measured segregation enthalpies on Si(001) and Ge(001), r²SCAN+rVV10 was off by 0.29 eV on average (53% of their mean size), and too low in 4. On the same structures the error was 0.30 eV (53%) in HSE06-D3(BJ), 0.26 eV (47%) in rev-vdW-DF2, 0.28 eV (51%) in RPBE. Of 9 differences over 0.3 eV between those cases, r²SCAN+rVV10 had the right sign in 8, and was off by 0.39 eV (72%) on average. The references are all one laboratory's, from growth that may not have reached equilibrium, and no compound was checked. RPBE has no dispersion term, so can put a state that dispersion binds, as it does a large adsorbed molecule, far too high. The methods' agreement is therefore also counted without it. "], "members": [{"member": "Ge", "r²SCAN+rVV10": 0.12, "HSE06-D3(BJ)": 0.14, "rev-vdW-DF2": 0.09, "RPBE": 0.12}, {"member": "Si", "r²SCAN+rVV10": 0.1, "HSE06-D3(BJ)": 0.09, "rev-vdW-DF2": 0.09, "RPBE": 0.12}, {"member": "diamond", "r²SCAN+rVV10": -3.31, "HSE06-D3(BJ)": -3.28, "rev-vdW-DF2": -3.29, "RPBE": -3.24}], "agreement": {"margin": 0.03, "all methods but RPBE": {"on_each_member's_sign": {"agree": 3, "disagree": 0}, "on_each_pair's_order": {"agree": 2, "disagree": 0, "too_close_to_tell": 1}}, "all methods": {"on_each_member's_sign": {"agree": 3, "disagree": 0}, "on_each_pair's_order": {"agree": 2, "disagree": 0, "too_close_to_tell": 1}}, "HSE06-D3(BJ) against r²SCAN+rVV10": {"on_each_member's_sign": {"agree": 3, "disagree": 0}, "on_each_pair's_order": {"agree": 2, "disagree": 0, "too_close_to_tell": 1}, "mean_difference": 0.0133, "mean_absolute_difference_as_percent_of_the_mean_size": 1.7, "mean_absolute_difference_in_changes_between_members_as_percent_of_their_mean_size": 1.2}, "rev-vdW-DF2 against r²SCAN+rVV10": {"on_each_member's_sign": {"agree": 3, "disagree": 0}, "on_each_pair's_order": {"agree": 2, "disagree": 0, "too_close_to_tell": 1}, "mean_difference": -0.00667, "mean_absolute_difference_as_percent_of_the_mean_size": 1.7, "mean_absolute_difference_in_changes_between_members_as_percent_of_their_mean_size": 1.5}, "RPBE against r²SCAN+rVV10": {"on_each_member's_sign": {"agree": 3, "disagree": 0}, "on_each_pair's_order": {"agree": 2, "disagree": 0, "too_close_to_tell": 1}, "mean_difference": 0.03, "mean_absolute_difference_as_percent_of_the_mean_size": 2.5, "mean_absolute_difference_in_changes_between_members_as_percent_of_their_mean_size": 2.0}}}, {"quantity": "the segregation energy from a deep layer to the lowest site in the second outermost layer of the atoms that it replaces, with any cover left in place, in eV", "methods_and_checks": ["Plane-wave PAW DFT on slabs in the DFT code, with no zero-point terms. The structures were relaxed with r²SCAN+rVV10, and any other method is a single point on those. This sort of step missed our check against measurements. Against 6 measured segregation enthalpies on Si(001) and Ge(001), r²SCAN+rVV10 was off by 0.29 eV on average (53% of their mean size), and too low in 4. On the same structures the error was 0.30 eV (53%) in HSE06-D3(BJ), 0.26 eV (47%) in rev-vdW-DF2, 0.28 eV (51%) in RPBE. Of 9 differences over 0.3 eV between those cases, r²SCAN+rVV10 had the right sign in 8, and was off by 0.39 eV (72%) on average. The references are all one laboratory's, from growth that may not have reached equilibrium, and no compound was checked. RPBE has no dispersion term, so can put a state that dispersion binds, as it does a large adsorbed molecule, far too high. The methods' agreement is therefore also counted without it. "], "members": [{"member": "Ge", "r²SCAN+rVV10": 0.07, "HSE06-D3(BJ)": 0.09, "rev-vdW-DF2": 0.06, "RPBE": 0.07}, {"member": "Si", "r²SCAN+rVV10": 0.1, "HSE06-D3(BJ)": 0.1, "rev-vdW-DF2": 0.09, "RPBE": 0.11}, {"member": "diamond", "r²SCAN+rVV10": -1.61, "HSE06-D3(BJ)": -1.48, "rev-vdW-DF2": -1.51, "RPBE": -1.46}], "agreement": {"margin": 0.03, "all methods but RPBE": {"on_each_member's_sign": {"agree": 3, "disagree": 0}, "on_each_pair's_order": {"agree": 2, "disagree": 0, "too_close_to_tell": 1}}, "all methods": {"on_each_member's_sign": {"agree": 3, "disagree": 0}, "on_each_pair's_order": {"agree": 2, "disagree": 0, "too_close_to_tell": 1}}, "HSE06-D3(BJ) against r²SCAN+rVV10": {"on_each_member's_sign": {"agree": 3, "disagree": 0}, "on_each_pair's_order": {"agree": 2, "disagree": 0, "too_close_to_tell": 1}, "mean_difference": 0.05, "mean_absolute_difference_as_percent_of_the_mean_size": 8.4, "mean_absolute_difference_in_changes_between_members_as_percent_of_their_mean_size": 7.6}, "rev-vdW-DF2 against r²SCAN+rVV10": {"on_each_member's_sign": {"agree": 3, "disagree": 0}, "on_each_pair's_order": {"agree": 2, "disagree": 0, "too_close_to_tell": 1}, "mean_difference": 0.0267, "mean_absolute_difference_as_percent_of_the_mean_size": 6.7, "mean_absolute_difference_in_changes_between_members_as_percent_of_their_mean_size": 6.4}, "RPBE against r²SCAN+rVV10": {"on_each_member's_sign": {"agree": 3, "disagree": 0}, "on_each_pair's_order": {"agree": 2, "disagree": 0, "too_close_to_tell": 1}, "mean_difference": 0.0533, "mean_absolute_difference_as_percent_of_the_mean_size": 9.0, "mean_absolute_difference_in_changes_between_members_as_percent_of_their_mean_size": 8.8}}}, {"quantity": "the segregation energy from a deep layer to a bare top site, whose covering atom goes to the gas as half a molecule, in eV", "methods_and_checks": ["Plane-wave PAW DFT on slabs in the DFT code, with no zero-point terms. The structures were relaxed with r²SCAN+rVV10, and any other method is a single point on those. This sort of step missed our check against measurements. Against 6 measured segregation enthalpies on Si(001) and Ge(001), r²SCAN+rVV10 was off by 0.29 eV on average (53% of their mean size), and too low in 4. On the same structures the error was 0.30 eV (53%) in HSE06-D3(BJ), 0.26 eV (47%) in rev-vdW-DF2, 0.28 eV (51%) in RPBE. Of 9 differences over 0.3 eV between those cases, r²SCAN+rVV10 had the right sign in 8, and was off by 0.39 eV (72%) on average. The references are all one laboratory's, from growth that may not have reached equilibrium, and no compound was checked. RPBE has no dispersion term, so can put a state that dispersion binds, as it does a large adsorbed molecule, far too high. The methods' agreement is therefore also counted without it. "], "members": [{"member": "Ge", "r²SCAN+rVV10": 0.39, "HSE06-D3(BJ)": 0.19, "rev-vdW-DF2": 0.5, "RPBE": 0.51}, {"member": "Si", "r²SCAN+rVV10": 0.11, "HSE06-D3(BJ)": -0.17, "rev-vdW-DF2": 0.17, "RPBE": 0.16}, {"member": "diamond", "r²SCAN+rVV10": -1.34, "HSE06-D3(BJ)": -1.66, "rev-vdW-DF2": -1.42, "RPBE": -1.34}], "agreement": {"margin": 0.03, "all methods but RPBE": {"on_each_member's_sign": {"agree": 2, "disagree": 1}, "on_each_pair's_order": {"agree": 3, "disagree": 0}}, "all methods": {"on_each_member's_sign": {"agree": 2, "disagree": 1}, "on_each_pair's_order": {"agree": 3, "disagree": 0}}, "HSE06-D3(BJ) against r²SCAN+rVV10": {"on_each_member's_sign": {"agree": 2, "disagree": 1}, "on_each_pair's_order": {"agree": 3, "disagree": 0}, "mean_difference": -0.267, "mean_absolute_difference_as_percent_of_the_mean_size": 43.5, "mean_absolute_difference_in_changes_between_members_as_percent_of_their_mean_size": 6.9}, "rev-vdW-DF2 against r²SCAN+rVV10": {"on_each_member's_sign": {"agree": 3, "disagree": 0}, "on_each_pair's_order": {"agree": 3, "disagree": 0}, "mean_difference": 0.03, "mean_absolute_difference_as_percent_of_the_mean_size": 13.6, "mean_absolute_difference_in_changes_between_members_as_percent_of_their_mean_size": 11.0}, "RPBE against r²SCAN+rVV10": {"on_each_member's_sign": {"agree": 3, "disagree": 0}, "on_each_pair's_order": {"agree": 3, "disagree": 0}, "mean_difference": 0.0567, "mean_absolute_difference_as_percent_of_the_mean_size": 9.2, "mean_absolute_difference_in_changes_between_members_as_percent_of_their_mean_size": 6.9}}}]}